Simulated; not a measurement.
{"subject": "A step of wet etching: the Si–N bond of Si(NHSiH₃)₂(NH₂)–NHSiH₃, attacked in water by F⁻ with NH₄⁺, with 3 further water molecules", "context": "The cluster is a free molecule that stands for one site of silicon nitride, with no lattice to hold it. The etchant is met in ammonium fluoride. Clusters and etchants are crossed systematically, so this needn't be a workable etch, and one step's rate isn't a film's etch rate.", "cluster_smiles": "N[Si:1](N[SiH3])(N[SiH3])[NH:2][SiH3]", "etchant_smiles": "[F-:3].[NH4+]", "numbered_atoms": "1 is the centre, 2 leaves it, and 3 or an atom like it attacks. Protons on N, O, S and halogens are free to move, so the names are of the starting forms.", "total_charge": 0, "method": {"search": "A learned potential (OrbMol-v2), with a correction for the solvent that we fitted to DFT, searched at random for the complexes, intermediates and saddles, with protons passing directly or by way of the other molecules. It kept only paths on which the named etchant breaks the named bond, though a water may bind the centre too, and which leave the cluster's other bonds whole. So an attack by another of the molecules, on another bond or on a capping group may be faster. Most of that search ran on a quicker network that we taught to copy the potential, which then refined the lowest. All structures are closed shells, so no path by way of radicals, or of the solid's own electrons and holes, was searched.", "structures_and_vibrations": "B3LYP-D4 in PySCF, in a C-PCM continuum of water with SMD's radii (but at least 2 Å for metals), then converged the lowest candidates, followed each saddle downhill to both its ends by relaxations in short steps, and gave the vibrations, by differences of its forces. Its basis is def2-SVP on H to F, and def2-TZVP on heavier atoms without the main groups' f functions, with diffuse functions on N, chalcogens and halogens. Every structure, vibration and energy here is from DFT or beyond. ", "energies": "Final energies are single points by PySCF, in the def2-TZVPD basis with density fitting, in SMD's continuum of water at 25 °C, with SMD18's radii for Br and I and at least 2 Å for each metal. Elements past Kr have def2's scalar-relativistic core potentials, and there is no other relativity, no spin–orbit coupling and no counterpoise correction. The second continuum is C-PCM, with 1.2 times the van der Waals radii (1.32 Å for H, and at least 2.4 Å for metals) and no surface tensions. The values in a vacuum are on the same structures. There most ions with two or more negative charges don't bind their last electrons, which only the basis holds in. CCSD(T) is a composite estimate of its basis limit in a vacuum, with ωB97M-V's solvation energy added: Hartree–Fock in quadruple zeta, MP2's correlation extrapolated from triple and quadruple zeta (both by PySCF), and Psi4's DLPNO-CCSD(T) less its local MP2 in triple zeta, with its normal cut-offs, but for a tight one on pairs and looser ones on triples. The bases are jun-cc-pV(n+d)Z for H, B to F and Al to Cl, cc-pwCVnZ for the d block, and aug-cc-pwCVnZ less its highest diffuse shell for the heavier p block, with core potentials from Cu on. The d block's outer cores and the heavier p block's d shells are correlated, and other cores are frozen. On 14 small reactions of ours, the local approximation was 0.014 eV (0.6% of their mean size) from canonical CCSD(T) on average, and at most 0.04 eV (3%), and bound every complex a little too weakly.", "charges_and_bond_orders": "Charges, Wiberg's bond orders (both in intrinsic atomic orbitals) and frontier levels are ωB97M-V's in SMD. Atoms are numbered by their lines in that point's own structure, and angles are in degrees.", "free_energies": "A free energy adds to each method's energy the zero-point and thermal terms of a rigid rotor and harmonic oscillator, with Grimme's free-rotor entropy for soft modes, at 1 mol/L. Each state is the lowest arrangement that was found for it, with no symmetry number or entropy of conformers, so values are for one bond. Changes of conformer and of hydrogen bonds, the moves of protons away from an intermediate's centre or within the reactants' and products' complexes, and a metal's uptake of water are all taken to be fast.", "barriers_and_rates": "The barrier is the largest rise in free energy along the path, from the separate reactants, their complex, or any intermediate that is reached before that rise's top. B3LYP-D4, with estimated thermal terms, judges which minima off the path are so reached. But where such a minimum seemed deep enough to raise the barrier, and its way in lay within about 30 kJ/mol of that top, ωB97M-V at 25 °C settles it for all methods. Every method's barrier is along the path that is lowest by ωB97M-V, which needn't be its own lowest. Rates are Eyring's, with no tunnelling or recrossing. The continuum is that of pure water at 25 °C at every temperature, which is a rough stand-in for a hot or concentrated bath, and its own entropy is counted in the energy. Bringing molecules together costs a gas's entropy here, so a barrier from the separate reactants probably grows too fast with temperature, by roughly 15 kJ/mol in 100 K, and these rates give no reliable activation energy."}, "known_errors": "These calculations missed their check against measurements, in every method. On 31 measured rates of molecules in water, ωB97M-V's barriers are 13 kJ/mol (17%) off on average, which is over a hundredfold in rate. It orders 49 of 53 clearly different pairs of molecules' rates rightly, but its differences are about as far off as the measured ones are large. Against 19 etch rates of Si, Ge and their compounds, each taken as one site's barrier, it's 27 kJ/mol (30%) off, and orders only 16 of 21 clear pairs rightly, so it doesn't predict selectivities. Its 22 activation energies are 30 kJ/mol (51%) too low on average. No molecule tested an oxidation, fluoride's attack on Si, or any bond of Si or Ge but Si–O, and nothing tested HfO₂, ZrO₂, a low-k film or any III–V compound but AlN. For Si–N bonds, ωB97M-V's barriers are 38 kJ/mol (40%) too low on average against six etch rates of silicon nitride, and they wrongly make it faster than silica in dilute HF. In our own tests, three new searches in place of the one, with an earlier and less thorough way of following them up, moved 102 barriers by 4 kJ/mol (6%) on average, 13 of them by over 10, and by at most 26. Converging and vibrating the structures again in a triple-zeta basis on every atom moved 21 smaller cases' barriers by 1.2 kJ/mol (1.4%) on average, and by at most 4. The forces leave out the grid's response. Adding it, on a finer grid, moved 34 structures' free energies by 0.3 kJ/mol on average (0.4% of a typical barrier), and by at most 3.", "separate_reactants": {"about": "The zero of every level is the cluster alone at 1 mol/L, and the etchant together with its waters at 1 mol/L, each in the continuum. That leaves out the coming together of F⁻ and NH₄⁺ from a dilute bath, whose free energy is −6 kJ/mol by ωB97M-V at 1 mol/L, from three waters round each. The etchant's waters are arranged as in a further search, for forms with fewer hydrogen bonds, whose softer vibrations lower the free energy. ", "cluster": {"centre": "Si2", "centre's_charge": 1.76, "centre's_neighbours": [{"atoms": "Si2–N7", "group": "NH(Si), which leaves", "length_ang": 1.724, "bond_order": 0.75, "charge": -1.2, "hydrogen_bonds_accepted": 0}, {"atoms": "Si2–N1", "group": "NH₂", "length_ang": 1.716, "bond_order": 0.82, "charge": -1.05, "hydrogen_bonds_accepted": 0, "angle_from_the_leaving_atom": 110}, {"atoms": "Si2–N3", "group": "NH(Si)", "length_ang": 1.729, "bond_order": 0.73, "charge": -1.2, "hydrogen_bonds_accepted": 0, "angle_from_the_leaving_atom": 106}, {"atoms": "Si2–N5", "group": "NH(Si)", "length_ang": 1.72, "bond_order": 0.76, "charge": -1.19, "hydrogen_bonds_accepted": 0, "angle_from_the_leaving_atom": 109}], "highest_filled_eV": -9.426, "lowest_empty_eV": 0.859}, "etchant_with_its_waters": {"molecules": "F⁻ + NH₄⁺ + 3 H₂O", "highest_filled_eV": -11.274, "imaginary_modes_counted_as_real_per_cm": ["50i", "33i", "23i", "15i"]}}, "mechanism": "associative: the centre takes a new group, and the bond breaks afterwards", "lowest_path_found": [{"point": "the reactants' complex", "molecules": "Si₄H₁₄N₄ + F⁻ + NH₄⁺ + 3 H₂O", "free_energy_at_25_C_kJ_per_mol": {"ωB97M-V": 40.5, "PBE0-D3(BJ)": 30.2, "r²SCAN-D4": 32.1, "LC-ωPBE-D3(BJ)": 41.8, "ωB97M-V in C-PCM": 35.7}, "energy_without_thermal_terms_by_ωB97M-V_kJ_per_mol": -43.0, "centre": "Si2", "centre's_charge": 1.74, "centre's_neighbours": [{"atoms": "Si2–N7", "group": "NH(Si), which leaves", "length_ang": 1.725, "bond_order": 0.75, "charge": -1.19, "hydrogen_bonds_accepted": 0}, {"atoms": "Si2–N1", "group": "NH₂", "length_ang": 1.727, "bond_order": 0.78, "charge": -1.01, "hydrogen_bonds_accepted": 1, "angle_from_the_leaving_atom": 113}, {"atoms": "Si2–N3", "group": "NH(Si)", "length_ang": 1.714, "bond_order": 0.78, "charge": -1.19, "hydrogen_bonds_accepted": 0, "angle_from_the_leaving_atom": 108}, {"atoms": "Si2–N5", "group": "NH(Si)", "length_ang": 1.731, "bond_order": 0.75, "charge": -1.19, "hydrogen_bonds_accepted": 1, "angle_from_the_leaving_atom": 106}]}, {"point": "saddle 1", "what": "Between the two ends of its descents, Si2–F9 forms.", "unstable_mode_per_cm": "124i", "that_mode_mostly_changes": ["Si2–F9"], "free_energy_at_25_C_kJ_per_mol": {"ωB97M-V": 59.1, "PBE0-D3(BJ)": 60.8, "r²SCAN-D4": 58.1, "LC-ωPBE-D3(BJ)": 63.4, "ωB97M-V in C-PCM": 61.1}, "energy_without_thermal_terms_by_ωB97M-V_kJ_per_mol": -20.7, "centre": "Si2", "centre's_charge": 1.74, "centre's_neighbours": [{"atoms": "Si2–N7", "group": "NH(Si), which leaves", "length_ang": 1.712, "bond_order": 0.81, "charge": -1.17, "hydrogen_bonds_accepted": 0}, {"atoms": "Si2–N1", "group": "NH₃", "length_ang": 1.832, "bond_order": 0.56, "charge": -0.8, "hydrogen_bonds_accepted": 0, "angle_from_the_leaving_atom": 115}, {"atoms": "Si2–N3", "group": "NH(Si)", "length_ang": 1.712, "bond_order": 0.81, "charge": -1.17, "hydrogen_bonds_accepted": 0, "angle_from_the_leaving_atom": 124}, {"atoms": "Si2–N5", "group": "NH(Si)", "length_ang": 1.758, "bond_order": 0.7, "charge": -1.18, "hydrogen_bonds_accepted": 0, "angle_from_the_leaving_atom": 101}, {"atoms": "Si2–F9", "group": "F", "length_ang": 2.263, "bond_order": 0.19, "charge": -0.67, "hydrogen_bonds_accepted": 2, "angle_from_the_leaving_atom": 80}]}, {"point": "intermediate 1", "what": "an adduct", "molecules": "Si₄H₁₅N₄F + NH₃ + 3 H₂O", "free_energy_at_25_C_kJ_per_mol": {"ωB97M-V": -0.2, "PBE0-D3(BJ)": 3.7, "r²SCAN-D4": -3.4, "LC-ωPBE-D3(BJ)": 7.3, "ωB97M-V in C-PCM": 0.6}, "energy_without_thermal_terms_by_ωB97M-V_kJ_per_mol": -88.3, "centre": "Si2", "centre's_charge": 1.74, "centre's_neighbours": [{"atoms": "Si2–N7", "group": "NH(Si), which leaves", "length_ang": 1.742, "bond_order": 0.74, "charge": -1.17, "hydrogen_bonds_accepted": 0}, {"atoms": "Si2–N1", "group": "NH₃", "length_ang": 1.986, "bond_order": 0.44, "charge": -0.77, "hydrogen_bonds_accepted": 0, "angle_from_the_leaving_atom": 91}, {"atoms": "Si2–N3", "group": "NH(Si)", "length_ang": 1.758, "bond_order": 0.71, "charge": -1.16, "hydrogen_bonds_accepted": 1, "angle_from_the_leaving_atom": 119}, {"atoms": "Si2–N5", "group": "NH(Si)", "length_ang": 1.738, "bond_order": 0.76, "charge": -1.18, "hydrogen_bonds_accepted": 0, "angle_from_the_leaving_atom": 122}, {"atoms": "Si2–F9", "group": "F", "length_ang": 1.748, "bond_order": 0.43, "charge": -0.61, "hydrogen_bonds_accepted": 0, "angle_from_the_leaving_atom": 90}]}, {"point": "saddle 2", "what": "Between the two ends of its descents, H33 moves from N1 to O11.", "unstable_mode_per_cm": "784i", "that_mode_mostly_changes": ["N1–H33", "O11–H33"], "free_energy_at_25_C_kJ_per_mol": {"ωB97M-V": 44.7, "PBE0-D3(BJ)": 39.5, "r²SCAN-D4": 28.7, "LC-ωPBE-D3(BJ)": 47.8, "ωB97M-V in C-PCM": 42.3}, "energy_without_thermal_terms_by_ωB97M-V_kJ_per_mol": -35.7, "note": "By ωB97M-V, with the thermal terms, it lies under a neighbouring minimum, and so is no barrier from that side.", "centre": "Si2", "centre's_charge": 1.73, "centre's_neighbours": [{"atoms": "Si2–N7", "group": "NH(Si), which leaves", "length_ang": 1.774, "bond_order": 0.68, "charge": -1.16, "hydrogen_bonds_accepted": 1}, {"atoms": "Si2–N1", "group": "NH₂", "length_ang": 1.873, "bond_order": 0.57, "charge": -0.91, "hydrogen_bonds_accepted": 1, "angle_from_the_leaving_atom": 92}, {"atoms": "Si2–N3", "group": "NH(Si)", "length_ang": 1.751, "bond_order": 0.74, "charge": -1.17, "hydrogen_bonds_accepted": 0, "angle_from_the_leaving_atom": 120}, {"atoms": "Si2–N5", "group": "NH(Si)", "length_ang": 1.749, "bond_order": 0.73, "charge": -1.17, "hydrogen_bonds_accepted": 0, "angle_from_the_leaving_atom": 118}, {"atoms": "Si2–F9", "group": "F", "length_ang": 1.806, "bond_order": 0.38, "charge": -0.63, "hydrogen_bonds_accepted": 0, "angle_from_the_leaving_atom": 86}], "other_changing_bonds": [{"atoms": "N1–H33", "length_ang": 1.36, "bond_order": 0.39}, {"atoms": "O11–H33", "length_ang": 1.165, "bond_order": 0.48}]}, {"point": "intermediate 2", "what": "an adduct", "molecules": "Si₄H₁₄N₄F⁻ + NH₄⁺ + 3 H₂O", "free_energy_at_25_C_kJ_per_mol": {"ωB97M-V": 47.1, "PBE0-D3(BJ)": 46.0, "r²SCAN-D4": 37.3, "LC-ωPBE-D3(BJ)": 53.2, "ωB97M-V in C-PCM": 44.6}, "energy_without_thermal_terms_by_ωB97M-V_kJ_per_mol": -40.5, "centre": "Si2", "centre's_charge": 1.72, "centre's_neighbours": [{"atoms": "Si2–N7", "group": "NH(Si), which leaves", "length_ang": 1.778, "bond_order": 0.67, "charge": -1.16, "hydrogen_bonds_accepted": 1}, {"atoms": "Si2–N1", "group": "NH₂", "length_ang": 1.846, "bond_order": 0.61, "charge": -0.97, "hydrogen_bonds_accepted": 1, "angle_from_the_leaving_atom": 93}, {"atoms": "Si2–N3", "group": "NH(Si)", "length_ang": 1.755, "bond_order": 0.73, "charge": -1.17, "hydrogen_bonds_accepted": 0, "angle_from_the_leaving_atom": 119}, {"atoms": "Si2–N5", "group": "NH(Si)", "length_ang": 1.752, "bond_order": 0.73, "charge": -1.17, "hydrogen_bonds_accepted": 0, "angle_from_the_leaving_atom": 118}, {"atoms": "Si2–F9", "group": "F", "length_ang": 1.83, "bond_order": 0.37, "charge": -0.63, "hydrogen_bonds_accepted": 0, "angle_from_the_leaving_atom": 85}]}, {"point": "saddle 3", "what": "Between the two ends of its descents, H29 moves from N10 to N7.", "unstable_mode_per_cm": "1118i", "that_mode_mostly_changes": ["N7–H29", "N10–H29"], "free_energy_at_25_C_kJ_per_mol": {"ωB97M-V": 57.5, "PBE0-D3(BJ)": 51.0, "r²SCAN-D4": 41.9, "LC-ωPBE-D3(BJ)": 61.4, "ωB97M-V in C-PCM": 57.4}, "energy_without_thermal_terms_by_ωB97M-V_kJ_per_mol": -22.1, "centre": "Si2", "centre's_charge": 1.72, "centre's_neighbours": [{"atoms": "Si2–N7", "group": "NH(Si), which leaves", "length_ang": 1.918, "bond_order": 0.52, "charge": -1.06, "hydrogen_bonds_accepted": 1}, {"atoms": "Si2–N1", "group": "NH₂", "length_ang": 1.763, "bond_order": 0.72, "charge": -0.99, "hydrogen_bonds_accepted": 1, "angle_from_the_leaving_atom": 92}, {"atoms": "Si2–N3", "group": "NH(Si)", "length_ang": 1.746, "bond_order": 0.75, "charge": -1.17, "hydrogen_bonds_accepted": 0, "angle_from_the_leaving_atom": 95}, {"atoms": "Si2–N5", "group": "NH(Si)", "length_ang": 1.746, "bond_order": 0.74, "charge": -1.17, "hydrogen_bonds_accepted": 0, "angle_from_the_leaving_atom": 92}, {"atoms": "Si2–F9", "group": "F", "length_ang": 1.808, "bond_order": 0.39, "charge": -0.6, "hydrogen_bonds_accepted": 1, "angle_from_the_leaving_atom": 178}], "other_changing_bonds": [{"atoms": "N7–H29", "length_ang": 1.331, "bond_order": 0.41}, {"atoms": "N10–H29", "length_ang": 1.283, "bond_order": 0.46}]}, {"point": "intermediate 3", "what": "an adduct", "molecules": "Si₄H₁₅N₄F + NH₃ + 3 H₂O", "free_energy_at_25_C_kJ_per_mol": {"ωB97M-V": 30.9, "PBE0-D3(BJ)": 31.8, "r²SCAN-D4": 27.3, "LC-ωPBE-D3(BJ)": 37.8, "ωB97M-V in C-PCM": 27.1}, "energy_without_thermal_terms_by_ωB97M-V_kJ_per_mol": -50.2, "note": "It's the same molecule as intermediate 4, but for its conformer and any protons away from the centre, with a like group named as the one that leaves. So no saddle need be crossed between them.", "centre": "Si2", "centre's_charge": 1.74, "centre's_neighbours": [{"atoms": "Si2–N7", "group": "NH₂(Si), which leaves", "length_ang": 2.022, "bond_order": 0.42, "charge": -0.96, "hydrogen_bonds_accepted": 0}, {"atoms": "Si2–N1", "group": "NH₂", "length_ang": 1.756, "bond_order": 0.74, "charge": -0.99, "hydrogen_bonds_accepted": 1, "angle_from_the_leaving_atom": 90}, {"atoms": "Si2–N3", "group": "NH(Si)", "length_ang": 1.743, "bond_order": 0.74, "charge": -1.18, "hydrogen_bonds_accepted": 0, "angle_from_the_leaving_atom": 89}, {"atoms": "Si2–N5", "group": "NH(Si)", "length_ang": 1.739, "bond_order": 0.75, "charge": -1.17, "hydrogen_bonds_accepted": 0, "angle_from_the_leaving_atom": 91}, {"atoms": "Si2–F9", "group": "F", "length_ang": 1.741, "bond_order": 0.45, "charge": -0.63, "hydrogen_bonds_accepted": 0, "angle_from_the_leaving_atom": 179}]}, {"point": "saddle 4", "what": "Between the two ends of its descents, Si2–N7 breaks.", "unstable_mode_per_cm": "105i", "that_mode_mostly_changes": ["Si2–N7"], "free_energy_at_25_C_kJ_per_mol": {"ωB97M-V": 37.7, "PBE0-D3(BJ)": 42.5, "r²SCAN-D4": 37.3, "LC-ωPBE-D3(BJ)": 50.7, "ωB97M-V in C-PCM": 35.7}, "energy_without_thermal_terms_by_ωB97M-V_kJ_per_mol": -40.3, "centre": "Si2", "centre's_charge": 1.81, "centre's_neighbours": [{"atoms": "Si2–N7", "group": "NH₂(Si), which leaves", "length_ang": 2.578, "bond_order": 0.16, "charge": -1.0, "hydrogen_bonds_accepted": 0}, {"atoms": "Si2–N1", "group": "NH₂", "length_ang": 1.73, "bond_order": 0.78, "charge": -1.0, "hydrogen_bonds_accepted": 1, "angle_from_the_leaving_atom": 80}, {"atoms": "Si2–N3", "group": "NH(Si)", "length_ang": 1.717, "bond_order": 0.76, "charge": -1.18, "hydrogen_bonds_accepted": 0, "angle_from_the_leaving_atom": 82}, {"atoms": "Si2–N5", "group": "NH(Si)", "length_ang": 1.719, "bond_order": 0.78, "charge": -1.18, "hydrogen_bonds_accepted": 0, "angle_from_the_leaving_atom": 84}, {"atoms": "Si2–F9", "group": "F", "length_ang": 1.669, "bond_order": 0.54, "charge": -0.61, "hydrogen_bonds_accepted": 0, "angle_from_the_leaving_atom": 178}]}, {"point": "the products' complex", "molecules": "Si₃H₁₂N₃OF + SiH₅N + NH₃ + 2 H₂O", "free_energy_at_25_C_kJ_per_mol": {"ωB97M-V": -27.4, "PBE0-D3(BJ)": -20.3, "r²SCAN-D4": -32.8, "LC-ωPBE-D3(BJ)": -14.9, "ωB97M-V in C-PCM": -32.5}, "energy_without_thermal_terms_by_ωB97M-V_kJ_per_mol": -113.8, "centre": "Si2", "centre's_charge": 1.79, "centre's_neighbours": [{"atoms": "Si2–N7", "group": "NH₂(Si), which leaves", "length_ang": 3.946, "bond_order": 0, "charge": -1.01, "hydrogen_bonds_accepted": 1}, {"atoms": "Si2–N1", "group": "NH₃", "length_ang": 1.978, "bond_order": 0.43, "charge": -0.77, "hydrogen_bonds_accepted": 0}, {"atoms": "Si2–N3", "group": "NH(Si)", "length_ang": 1.739, "bond_order": 0.74, "charge": -1.18, "hydrogen_bonds_accepted": 0}, {"atoms": "Si2–N5", "group": "NH(Si)", "length_ang": 1.741, "bond_order": 0.74, "charge": -1.18, "hydrogen_bonds_accepted": 0}, {"atoms": "Si2–F9", "group": "F", "length_ang": 1.739, "bond_order": 0.45, "charge": -0.61, "hydrogen_bonds_accepted": 0}, {"atoms": "Si2–O11", "group": "OH", "length_ang": 1.672, "bond_order": 0.71, "charge": -0.93, "hydrogen_bonds_accepted": 1}]}], "barrier": {"at_25_C_kJ_per_mol": {"ωB97M-V": 59.1, "PBE0-D3(BJ)": 60.8, "r²SCAN-D4": 58.1, "LC-ωPBE-D3(BJ)": 63.4, "ωB97M-V in C-PCM": 61.1}, "range_over_the_methods_kJ_per_mol": 5.3, "that_range_as_percent_of_ωB97M-V's_barrier": 9, "by_ωB97M-V_it_runs": "from the separate reactants to saddle 1", "its_parts_by_ωB97M-V_kJ_per_mol": {"energy_in_a_vacuum": -124.7, "the_continuum": 104.0, "zero_point_energy": 14.7, "thermal_enthalpy": -4.9, "minus_T_times_entropy": 70.0}, "the_same_rise_by_the_structures'_B3LYP-D4_kJ_per_mol": 73.1}, "rates": [{"celsius": 25, "barrier_by_ωB97M-V_kJ_per_mol": 59.1, "log10_of_the_rate_per_second_with_1_mol_per_L_of_etchant_with_its_parts_together": {"ωB97M-V": 2.4, "PBE0-D3(BJ)": 2.1, "r²SCAN-D4": 2.6, "LC-ωPBE-D3(BJ)": 1.7, "ωB97M-V in C-PCM": 2.1}}, {"celsius": 80, "barrier_by_ωB97M-V_kJ_per_mol": 71.5, "log10_of_the_rate_per_second_with_1_mol_per_L_of_etchant_with_its_parts_together": {"ωB97M-V": 2.3, "PBE0-D3(BJ)": 2.1, "r²SCAN-D4": 2.4, "LC-ωPBE-D3(BJ)": 1.7, "ωB97M-V in C-PCM": 2.0}}], "another_path": {"mechanism": "associative: the centre takes a new group, and the bond breaks afterwards", "points": ["the reactants' complex", {"point": "saddle 5", "what": "Between the two ends of its descents, Si2–F9 forms.", "unstable_mode_per_cm": "114i", "that_mode_mostly_changes": ["Si2–F9"], "free_energy_at_25_C_kJ_per_mol": {"ωB97M-V": 59.8, "PBE0-D3(BJ)": 59.1, "r²SCAN-D4": 54.7, "LC-ωPBE-D3(BJ)": 63.3, "ωB97M-V in C-PCM": 63.0}, "energy_without_thermal_terms_by_ωB97M-V_kJ_per_mol": -31.1, "centre": "Si2", "centre's_charge": 1.71, "centre's_neighbours": [{"atoms": "Si2–N7", "group": "NH(Si), which leaves", "length_ang": 1.752, "bond_order": 0.72, "charge": -1.16, "hydrogen_bonds_accepted": 1}, {"atoms": "Si2–N1", "group": "NH₂", "length_ang": 1.754, "bond_order": 0.74, "charge": -0.99, "hydrogen_bonds_accepted": 1, "angle_from_the_leaving_atom": 119}, {"atoms": "Si2–N3", "group": "NH(Si)", "length_ang": 1.732, "bond_order": 0.77, "charge": -1.17, "hydrogen_bonds_accepted": 0, "angle_from_the_leaving_atom": 117}, {"atoms": "Si2–N5", "group": "NH(Si)", "length_ang": 1.781, "bond_order": 0.66, "charge": -1.18, "hydrogen_bonds_accepted": 0, "angle_from_the_leaving_atom": 98}, {"atoms": "Si2–F9", "group": "F", "length_ang": 2.168, "bond_order": 0.22, "charge": -0.66, "hydrogen_bonds_accepted": 2, "angle_from_the_leaving_atom": 83}]}, "intermediate 2", {"point": "saddle 6", "what": "Between the two ends of its descents, H16 moves from N10 to N3.", "unstable_mode_per_cm": "1136i", "that_mode_mostly_changes": ["N3–H16", "N10–H16"], "free_energy_at_25_C_kJ_per_mol": {"ωB97M-V": 58.9, "PBE0-D3(BJ)": 51.1, "r²SCAN-D4": 43.7, "LC-ωPBE-D3(BJ)": 60.7, "ωB97M-V in C-PCM": 57.3}, "energy_without_thermal_terms_by_ωB97M-V_kJ_per_mol": -19.6, "centre": "Si2", "centre's_charge": 1.72, "centre's_neighbours": [{"atoms": "Si2–N7", "group": "NH(Si), which leaves", "length_ang": 1.745, "bond_order": 0.74, "charge": -1.17, "hydrogen_bonds_accepted": 0}, {"atoms": "Si2–N1", "group": "NH₂", "length_ang": 1.759, "bond_order": 0.73, "charge": -0.99, "hydrogen_bonds_accepted": 1, "angle_from_the_leaving_atom": 120}, {"atoms": "Si2–N3", "group": "NH(Si)", "length_ang": 1.915, "bond_order": 0.52, "charge": -1.07, "hydrogen_bonds_accepted": 1, "angle_from_the_leaving_atom": 91}, {"atoms": "Si2–N5", "group": "NH(Si)", "length_ang": 1.768, "bond_order": 0.7, "charge": -1.15, "hydrogen_bonds_accepted": 1, "angle_from_the_leaving_atom": 119}, {"atoms": "Si2–F9", "group": "F", "length_ang": 1.781, "bond_order": 0.41, "charge": -0.64, "hydrogen_bonds_accepted": 0, "angle_from_the_leaving_atom": 87}], "other_changing_bonds": [{"atoms": "N3–H16", "length_ang": 1.331, "bond_order": 0.41}, {"atoms": "N10–H16", "length_ang": 1.284, "bond_order": 0.46}]}, {"point": "intermediate 4", "what": "an adduct", "molecules": "Si₄H₁₅N₄F + NH₃ + 3 H₂O", "free_energy_at_25_C_kJ_per_mol": {"ωB97M-V": 35.1, "PBE0-D3(BJ)": 36.1, "r²SCAN-D4": 31.1, "LC-ωPBE-D3(BJ)": 42.2, "ωB97M-V in C-PCM": 30.4}, "energy_without_thermal_terms_by_ωB97M-V_kJ_per_mol": -48.1, "note": "It's the same molecule as intermediate 3, but for its conformer and any protons away from the centre, with a like group named as the one that leaves. So no saddle need be crossed between them.", "centre": "Si2", "centre's_charge": 1.74, "centre's_neighbours": [{"atoms": "Si2–N7", "group": "NH(Si), which leaves", "length_ang": 1.738, "bond_order": 0.75, "charge": -1.18, "hydrogen_bonds_accepted": 0}, {"atoms": "Si2–N1", "group": "NH₂", "length_ang": 1.757, "bond_order": 0.73, "charge": -0.99, "hydrogen_bonds_accepted": 1, "angle_from_the_leaving_atom": 118}, {"atoms": "Si2–N3", "group": "NH₂(Si)", "length_ang": 2.02, "bond_order": 0.42, "charge": -0.96, "hydrogen_bonds_accepted": 0, "angle_from_the_leaving_atom": 89}, {"atoms": "Si2–N5", "group": "NH(Si)", "length_ang": 1.743, "bond_order": 0.74, "charge": -1.17, "hydrogen_bonds_accepted": 0, "angle_from_the_leaving_atom": 121}, {"atoms": "Si2–F9", "group": "F", "length_ang": 1.741, "bond_order": 0.45, "charge": -0.63, "hydrogen_bonds_accepted": 0, "angle_from_the_leaving_atom": 90}]}, "intermediate 3", "saddle 4", "the products' complex"], "barrier_at_25_C_kJ_per_mol": {"ωB97M-V": 59.8, "PBE0-D3(BJ)": 59.1, "r²SCAN-D4": 54.7, "LC-ωPBE-D3(BJ)": 63.3, "ωB97M-V in C-PCM": 63.0}}, "net_reaction": {"about": "That bond's reaction with the neutral reagent, between separate molecules in the continuum with no explicit water, each at 1 mol/L but for water, which is pure. Against eight measured equilibria, ωB97M-V's net reactions are 28 kJ/mol (109%) too favourable for the four in which HF replaces a borate's OH, and 6 (47%) off on average for the rest. Against the NBS tables (Wagman et al., J. Phys. Chem. Ref. Data 11, Suppl. 2, 1982), ωB97M-V in SMD hydrates a lone HF 14 kJ/mol (43%) too weakly, and a water 4 kJ/mol (16%) too strongly, which by itself makes the side with HF too high.", "smiles": "F + N[Si](N[SiH3])(N[SiH3])N[SiH3] >> N[SiH3] + N[Si](F)(N[SiH3])N[SiH3]", "free_energy_at_25_C_kJ_per_mol": {"ωB97M-V": -82.4, "PBE0-D3(BJ)": -76.0, "r²SCAN-D4": -86.7, "LC-ωPBE-D3(BJ)": -74.7, "CCSD(T)": -81.3, "ωB97M-V in C-PCM": -83.8}, "energy_without_thermal_terms_by_ωB97M-V_kJ_per_mol": -71.7}, "other_saddles_or_held_points": {"about": "These are the structures' own B3LYP-D4 energies, with no thermal terms, above the reactants' complex. None is on the paths above.", "list": [{"between": ["intermediate 1", "an adduct"], "is_a_saddle": true, "energy_kJ_per_mol": 49.3, "changing_bonds_ang": ["N–H 1.15", "O–H 1.42"]}, {"between": ["intermediate 1", "an adduct"], "is_a_saddle": true, "energy_kJ_per_mol": 51.2, "changing_bonds_ang": ["N–H 1.08", "O–H 1.16", "O–H 1.61", "O–H 1.28"]}, {"between": ["intermediate 3", "an adduct"], "is_a_saddle": true, "energy_kJ_per_mol": 53.5, "changing_bonds_ang": ["N–H 1.31", "O–H 1.21"]}, {"between": ["intermediate 4", "an adduct"], "is_a_saddle": true, "energy_kJ_per_mol": 56.5, "changing_bonds_ang": ["N–H 1.26", "O–H 1.26"]}]}, "starts_in_the_search": 10282, "series": ["Si(NH₂)–NHSiH₃, with NH₂ or NHSiH₃ on the centre, in which what changes is the number of NHSiH₃ groups on the centre", "Si(NHSiH₃)₂(NH₂)–NHSiH₃ with each etchant"], "structures_ang": {"the separate cluster": ["N -1.683 1.967 0.838", "Si -0.598 0.756 0.290", "N 0.693 1.296 -0.725", "Si 1.184 0.576 -2.216", "N 0.126 0.011 1.661", "Si 1.791 -0.418 1.836", "N -1.451 -0.433 -0.621", "Si -1.485 -2.130 -0.303", "H -1.323 2.717 1.427", "H -2.371 2.342 0.186", "H 1.184 2.150 -0.459", "H 2.419 1.266 -2.667", "H 1.474 -0.873 -2.068", "H 0.166 0.707 -3.294", "H -0.473 -0.176 2.466", "H 2.691 0.764 1.925", "H 2.274 -1.250 0.705", "H 1.926 -1.196 3.094", "H -2.026 -0.116 -1.403", "H -2.265 -2.776 -1.390", "H -2.129 -2.464 0.996", "H -0.123 -2.722 -0.276"], "the reactants' complex": ["N -1.416 -1.658 -0.681", "Si -0.328 -0.855 0.393", "N -1.015 0.670 0.765", "Si -1.217 1.342 2.340", "N 1.228 -0.762 -0.361", "Si 2.451 -1.983 -0.202", "N -0.091 -1.714 1.871", "Si -1.065 -2.986 2.518", "F 1.279 0.501 -2.927", "N 1.036 2.733 -1.616", "O -1.292 0.099 -2.993", "O 2.380 1.669 0.732", "O -1.828 2.403 -1.655", "H -2.406 -1.683 -0.436", "H -1.136 -2.559 -1.069", "H -1.315 1.269 -0.009", "H -1.741 2.722 2.179", "H 0.067 1.410 3.091", "H -2.169 0.573 3.185", "H 1.241 -0.305 -1.292", "H 1.954 -3.361 -0.469", "H 3.526 -1.678 -1.179", "H 3.029 -1.977 1.164", "H 0.708 -1.443 2.446", "H -0.713 -3.161 3.948", "H -2.509 -2.656 2.402", "H -0.858 -4.285 1.822", "H 0.010 2.855 -1.529", "H 1.202 1.861 -2.214", "H 1.463 2.572 -0.685", "H 1.450 3.562 -2.051", "H -0.303 0.228 -3.039", "H -1.409 -0.547 -2.255", "H 2.050 1.818 1.631", "H 1.995 0.801 0.461", "H -2.523 2.936 -2.067", "H -1.733 1.589 -2.219"], "saddle 1": ["N 1.112 0.033 -0.806", "Si -0.477 -0.266 0.056", "N -1.684 -0.816 -1.026", "Si -2.846 0.154 -1.861", "N -0.965 1.403 0.309", "Si -0.189 2.941 0.252", "N -0.330 -0.800 1.676", "Si -0.389 0.216 3.073", "F 0.304 -2.361 -0.296", "N 0.859 1.909 -2.935", "O 3.250 0.066 1.163", "O 2.522 -2.588 1.082", "O -1.440 -4.152 0.517", "H 1.401 -0.841 -1.257", "H 1.880 0.278 -0.150", "H -1.654 -1.802 -1.279", "H -3.635 -0.762 -2.724", "H -3.782 0.848 -0.938", "H -2.232 1.195 -2.725", "H -1.919 1.475 0.669", "H -0.588 3.759 -0.926", "H 1.280 2.752 0.203", "H -0.537 3.730 1.463", "H -0.100 -1.778 1.836", "H -0.122 -0.655 4.247", "H -1.708 0.870 3.273", "H 0.638 1.292 3.053", "H 1.046 0.772 -1.568", "H -0.126 2.111 -3.124", "H 1.238 1.485 -3.785", "H 1.328 2.811 -2.826", "H 3.043 -0.900 1.215", "H 2.970 0.430 2.016", "H 1.694 -2.564 0.532", "H 3.145 -3.139 0.586", "H -2.207 -3.632 0.798", "H -0.783 -3.476 0.208"], "intermediate 1": ["N 0.739 0.403 -1.687", "Si -0.362 -0.728 -0.481", "N 0.529 -0.112 0.903", "Si 0.129 -0.457 2.555", "N 0.217 -2.155 -1.288", "Si -0.165 -3.785 -0.874", "N -1.807 0.096 -0.997", "Si -3.424 -0.345 -0.582", "F -1.317 -1.738 0.579", "N -1.290 2.826 0.902", "O 1.024 3.049 -0.481", "O 3.244 -0.895 0.359", "O 3.540 1.948 0.136", "H 1.718 0.103 -1.693", "H 0.418 0.358 -2.659", "H 0.968 0.801 0.788", "H -1.257 -0.093 2.947", "H 1.051 0.355 3.395", "H 0.346 -1.886 2.886", "H 0.873 -2.055 -2.060", "H 0.243 -4.165 0.504", "H -1.607 -4.119 -1.014", "H 0.587 -4.658 -1.816", "H -1.733 0.801 -1.728", "H -4.326 0.567 -1.337", "H -3.723 -0.175 0.863", "H -3.786 -1.738 -0.953", "H 3.445 0.975 0.204", "H 0.168 3.047 0.065", "H -2.001 3.543 0.743", "H -1.205 2.714 1.914", "H 1.053 3.905 -0.934", "H 0.753 1.401 -1.412", "H 2.295 -0.797 0.614", "H 3.683 -1.229 1.156", "H -1.659 1.946 0.528", "H 2.638 2.290 -0.043"], "saddle 2": ["N 1.894 -0.802 -0.426", "Si 0.112 -1.150 0.033", "N 0.249 -2.889 -0.125", "Si -0.942 -4.068 0.262", "N 0.281 -0.370 1.590", "Si -0.908 -0.221 2.820", "N -0.498 -0.185 -1.324", "Si -2.033 -0.445 -2.085", "F -1.620 -1.431 0.464", "N -1.055 2.333 0.081", "O 2.474 1.656 -0.451", "O 1.281 3.030 1.460", "O 0.980 2.804 -2.393", "H 2.543 -1.258 0.221", "H 2.129 -1.174 -1.350", "H 1.157 -3.258 -0.399", "H -1.411 -4.024 1.674", "H -0.310 -5.405 0.062", "H -2.154 -4.036 -0.598", "H 1.186 0.042 1.806", "H -2.084 0.606 2.430", "H -1.435 -1.513 3.332", "H -0.262 0.475 3.970", "H 0.214 0.168 -1.964", "H -1.977 0.217 -3.418", "H -3.149 0.183 -1.332", "H -2.377 -1.871 -2.313", "H -0.832 1.434 -0.417", "H -1.253 3.064 -0.609", "H -1.878 2.202 0.677", "H -0.232 2.621 0.666", "H 3.432 1.738 -0.566", "H 2.226 0.518 -0.438", "H 1.364 2.558 2.302", "H 1.827 2.501 0.803", "H 1.489 3.547 -2.748", "H 1.569 2.402 -1.698"], "intermediate 2": ["N 1.907 -0.842 -0.426", "Si 0.147 -1.166 0.026", "N 0.222 -2.913 -0.118", "Si -1.001 -4.050 0.287", "N 0.302 -0.391 1.589", "Si -0.894 -0.242 2.810", "N -0.471 -0.201 -1.334", "Si -2.002 -0.469 -2.096", "F -1.613 -1.414 0.461", "N -1.046 2.297 0.072", "O 2.509 1.714 -0.476", "O 1.265 3.030 1.502", "O 0.914 2.902 -2.374", "H 2.558 -1.288 0.224", "H 2.146 -1.217 -1.347", "H 1.120 -3.309 -0.387", "H -1.463 -3.984 1.700", "H -0.409 -5.408 0.100", "H -2.216 -4.001 -0.568", "H 1.209 0.015 1.810", "H -2.061 0.600 2.426", "H -1.435 -1.531 3.316", "H -0.250 0.441 3.971", "H 0.246 0.142 -1.973", "H -1.941 0.177 -3.438", "H -3.123 0.171 -1.359", "H -2.350 -1.896 -2.312", "H -0.808 1.401 -0.429", "H -1.241 3.030 -0.617", "H -1.874 2.154 0.657", "H -0.236 2.590 0.670", "H 3.466 1.789 -0.604", "H 2.291 0.683 -0.457", "H 1.349 2.540 2.334", "H 1.830 2.536 0.849", "H 1.425 3.618 -2.776", "H 1.528 2.492 -1.716"], "saddle 3": ["N 1.181 0.351 -0.239", "Si -0.210 0.072 0.809", "N -0.027 -0.011 2.543", "Si 0.483 -1.376 3.461", "N -1.715 -0.378 0.047", "Si -2.228 -1.973 -0.348", "N -0.679 1.931 0.785", "Si 0.284 3.166 1.585", "F 0.222 -1.684 0.775", "N -0.995 2.576 -1.728", "O 0.407 -0.055 -2.844", "O 1.928 -2.297 -3.277", "O 2.031 -3.199 -0.615", "H 1.936 -0.327 -0.155", "H 1.591 1.283 -0.260", "H -0.286 0.803 3.095", "H 0.544 -0.938 4.884", "H -0.442 -2.540 3.409", "H 1.837 -1.870 3.096", "H -2.386 0.355 -0.170", "H -2.345 -2.889 0.817", "H -1.374 -2.651 -1.361", "H -3.589 -1.850 -0.943", "H -1.645 2.012 1.126", "H 1.694 3.022 1.155", "H -0.212 4.507 1.184", "H 0.207 3.059 3.063", "H -0.557 1.869 -2.329", "H -0.827 2.270 -0.494", "H -1.991 2.619 -1.960", "H -0.582 3.487 -1.948", "H 0.660 0.075 -1.874", "H -0.492 -0.416 -2.821", "H 2.798 -2.012 -3.596", "H 1.402 -1.461 -3.187", "H 2.003 -2.882 -1.545", "H 1.377 -2.647 -0.140"], "intermediate 3": ["N 1.022 0.647 2.043", "Si 0.767 0.275 0.347", "N 0.302 -1.355 -0.063", "Si 1.371 -2.700 -0.203", "N 0.958 1.469 -0.903", "Si 2.409 1.804 -1.771", "N -1.187 0.757 0.543", "Si -1.743 2.407 0.943", "F 2.443 -0.170 0.190", "N -0.360 -0.690 -3.268", "O -2.248 -1.209 2.458", "O -2.512 0.424 -2.021", "O 0.249 -1.548 3.554", "H 0.432 1.336 2.504", "H -2.819 -0.832 3.143", "H -0.686 -1.598 -0.071", "H 0.524 -3.904 -0.427", "H 2.307 -2.597 -1.353", "H 2.187 -2.952 1.015", "H 0.138 1.954 -1.257", "H 3.516 2.285 -0.905", "H 2.929 0.652 -2.556", "H 2.091 2.889 -2.740", "H -1.650 0.508 -0.358", "H -3.207 2.374 1.162", "H -1.056 2.854 2.173", "H -1.414 3.290 -0.194", "H -1.585 0.091 1.236", "H 0.197 -0.907 -2.437", "H -0.478 -1.558 -3.793", "H 0.196 -0.061 -3.851", "H -3.229 -0.228 -2.020", "H -1.392 -1.402 2.915", "H -1.766 -0.004 -2.551", "H 1.991 0.835 2.297", "H 0.700 -2.341 3.226", "H 0.604 -0.794 2.994"], "saddle 4": ["N -0.481 -2.184 0.597", "Si -1.278 -0.794 -0.054", "N -0.239 0.367 -0.774", "Si -0.581 1.425 -2.089", "N -2.781 -0.247 0.577", "Si -4.354 -0.540 -0.079", "N -0.319 0.234 2.107", "Si -0.427 1.982 2.173", "F -1.925 -1.514 -1.415", "N 2.708 -0.802 -2.389", "O 2.966 1.782 -0.464", "O 2.281 -2.241 -0.073", "O 2.672 -0.120 1.529", "H -0.854 -3.070 0.253", "H -0.369 -2.248 1.607", "H 0.709 0.420 -0.403", "H 0.010 2.766 -1.839", "H -2.052 1.551 -2.224", "H -0.042 0.949 -3.394", "H -2.773 0.309 1.428", "H -5.335 0.085 0.843", "H -4.668 -1.989 -0.187", "H -4.541 0.049 -1.430", "H -0.777 -0.245 2.886", "H 0.566 2.553 1.240", "H -0.159 2.517 3.535", "H -1.795 2.397 1.784", "H 0.661 -0.076 2.085", "H 2.811 0.152 -2.032", "H 1.931 -0.792 -3.053", "H 3.551 -1.018 -2.925", "H 2.872 1.140 0.280", "H 2.260 2.428 -0.317", "H 2.412 -1.776 -0.954", "H 1.301 -2.251 0.079", "H 3.435 -0.248 2.111", "H 2.605 -0.952 0.982"], "the products' complex": ["N -1.367 0.732 -2.246", "Si -0.237 1.011 -0.647", "N -1.584 0.599 0.375", "Si -1.591 0.584 2.097", "N 0.083 2.650 -1.139", "Si 1.061 3.785 -0.289", "N 3.216 -0.805 -0.056", "Si 3.400 -0.318 1.608", "F 0.752 1.253 0.762", "N 0.024 -2.679 0.660", "O 0.738 -0.213 -1.235", "O -2.725 -1.869 -2.187", "O -2.664 -2.822 0.371", "H -1.806 -0.207 -2.252", "H -0.819 0.809 -3.107", "H -2.454 0.296 -0.057", "H -2.963 0.193 2.524", "H -0.647 -0.389 2.707", "H -1.300 1.910 2.703", "H -0.326 2.997 -2.004", "H 0.565 4.108 1.075", "H 2.484 3.374 -0.152", "H 1.042 5.050 -1.076", "H 3.189 -1.815 -0.216", "H 4.612 -0.897 2.257", "H 2.223 -0.782 2.376", "H 3.527 1.155 1.650", "H 1.602 -0.343 -0.762", "H 0.308 -1.952 -0.003", "H -1.659 -2.822 0.521", "H 0.325 -2.367 1.585", "H 0.561 -3.519 0.439", "H -2.129 1.412 -2.320", "H 3.900 -0.407 -0.704", "H -2.755 -2.229 -1.263", "H -3.653 -1.734 -2.433", "H -2.934 -3.750 0.439"], "saddle 5": ["N 1.892 0.421 -0.186", "Si 0.302 -0.041 0.394", "N -1.019 -0.028 -0.726", "Si -2.047 1.308 -1.066", "N -0.077 1.466 1.263", "Si 0.715 2.986 1.351", "N 0.188 -1.151 1.744", "Si 0.490 -0.657 3.380", "F 0.791 -1.852 -0.692", "N 0.921 -1.095 -3.241", "O -2.504 -2.153 1.604", "O 1.601 1.616 -2.667", "O -1.230 -3.609 -0.537", "H 2.469 -0.355 -0.503", "H 2.451 0.981 0.459", "H -1.208 -0.877 -1.252", "H -2.946 0.893 -2.177", "H -2.910 1.724 0.072", "H -1.306 2.518 -1.513", "H -0.974 1.458 1.749", "H 0.713 3.747 0.070", "H 2.146 2.836 1.736", "H 0.035 3.821 2.375", "H 0.498 -2.099 1.530", "H 0.657 -1.897 4.184", "H -0.649 0.106 3.946", "H 1.718 0.163 3.553", "H 0.881 -1.478 -2.255", "H 0.017 -1.233 -3.704", "H 1.648 -1.573 -3.781", "H 1.134 -0.072 -3.187", "H -1.622 -1.711 1.686", "H -3.078 -1.476 1.214", "H 0.834 2.208 -2.650", "H 1.705 1.299 -1.720", "H -1.774 -3.195 0.163", "H -0.460 -2.999 -0.616"], "saddle 6": ["N 2.036 -0.143 -0.853", "Si 0.484 0.463 -0.287", "N -0.360 -1.227 -0.600", "Si -0.540 -1.966 -2.177", "N -0.597 1.356 -1.363", "Si -0.254 2.942 -1.973", "N 0.096 0.384 1.413", "Si 0.486 1.564 2.601", "F 1.287 2.016 0.052", "N 0.880 -2.878 1.004", "O -3.109 -1.024 0.756", "O 3.372 -1.191 1.365", "O -2.925 1.700 0.287", "H 2.913 -0.758 0.587", "H 2.689 0.560 -1.193", "H 0.269 -2.087 0.198", "H -1.264 -1.089 -3.133", "H 0.805 -2.258 -2.730", "H -1.295 -3.237 -2.043", "H -1.182 0.802 -1.988", "H -0.437 4.002 -0.952", "H 1.100 3.098 -2.567", "H -1.239 3.201 -3.061", "H -0.459 -0.398 1.751", "H 1.946 1.764 2.804", "H -0.066 1.071 3.895", "H -0.114 2.904 2.362", "H -2.693 2.172 1.101", "H -3.823 -1.360 0.194", "H 1.773 -2.450 1.288", "H 0.319 -3.047 1.843", "H -3.117 -0.046 0.616", "H 2.064 -0.948 -1.475", "H -1.296 -1.192 -0.162", "H 3.256 -0.566 2.097", "H 1.076 -3.784 0.570", "H -2.080 1.650 -0.228"], "intermediate 4": ["N 1.784 1.072 -1.064", "Si 0.333 0.771 -0.121", "N 0.055 -0.963 -1.119", "Si -0.346 -1.017 -2.859", "N -1.229 1.350 -0.635", "Si -1.829 2.954 -0.420", "N 0.500 -0.134 1.354", "Si 0.780 0.524 2.920", "F 0.590 2.253 0.757", "N -2.935 -0.361 1.720", "O -2.125 -2.417 0.126", "O 3.817 -0.345 0.184", "O 2.433 -2.600 -0.542", "H 4.634 -0.174 -0.307", "H 2.080 2.046 -1.087", "H 0.908 -1.534 -0.952", "H -1.731 -0.528 -3.020", "H 0.605 -0.157 -3.594", "H -0.236 -2.416 -3.329", "H -1.850 0.734 -1.154", "H -2.097 3.311 0.998", "H -0.934 3.999 -0.982", "H -3.126 3.030 -1.148", "H 0.403 -1.146 1.329", "H 2.063 1.267 3.042", "H 0.840 -0.623 3.867", "H -0.298 1.432 3.393", "H 2.818 -2.976 -1.347", "H -2.465 -1.709 0.762", "H -2.666 -0.423 2.704", "H -2.389 0.399 1.306", "H -1.785 -3.125 0.693", "H 1.858 0.694 -2.006", "H -0.700 -1.483 -0.620", "H 3.120 0.231 -0.255", "H -3.917 -0.079 1.697", "H 3.034 -1.855 -0.293"]}, "run_times": ["search by a learned potential (OrbMol-v2) plus a model of solvation (37 atoms): 1,163 s on 32 vCPUs (AMD EPYC).", "convergence of saddles, with the descents to their ends, by B3LYP-D4 in C-PCM water, in PySCF, 10 runs (37 atoms): 441 to 1,847 s each on 16 vCPUs (AMD EPYC, Intel Xeon).", "relaxation of the lowest candidates by B3LYP-D4 in C-PCM water, in PySCF, 7 runs (37 atoms): 68 to 782 s each on 16 vCPUs (AMD EPYC).", "vibrations by B3LYP-D4 in C-PCM water, in PySCF, 12 runs (37 atoms): 1,389 to 3,675 s each on 32 vCPUs (AMD EPYC, Intel Xeon).", "def2-TZVPD single points in PySCF, in four functionals in SMD water, and in ωB97M-V also in C-PCM and a vacuum, 16 runs (37 atoms): 803 to 1,155 s each on 8 vCPUs (AMD EPYC).", "search by a learned potential (OrbMol-v2) plus a model of solvation, 3 runs (15 to 22 atoms): 206 to 445 s each on 16 vCPUs (AMD EPYC).", "relaxation of the lowest candidates by B3LYP-D4 in C-PCM water, in PySCF, 2 runs (17 to 22 atoms): 163 to 413 s each on 8 vCPUs (AMD EPYC).", "vibrations by B3LYP-D4 in C-PCM water, in PySCF, 2 runs (17 to 22 atoms): 304 to 444 s each on 16 vCPUs (AMD EPYC).", "relaxation of the lowest candidates by B3LYP-D4 in C-PCM water, in PySCF, 3 runs (2 to 15 atoms): 12 to 152 s each on 4 vCPUs (AMD EPYC).", "vibrations by B3LYP-D4 in C-PCM water, in PySCF, 3 runs (2 to 15 atoms): 7 to 250 s each on 4 vCPUs (AMD EPYC).", "search by a learned potential (OrbMol-v2) plus a model of solvation, 2 runs (2 to 7 atoms): 11 to 22 s each on 4 vCPUs (AMD EPYC).", "def2-TZVPD single points in PySCF, in four functionals in SMD water, and in ωB97M-V also in C-PCM and a vacuum, 5 runs (2 to 22 atoms): 11 to 417 s each on 4 vCPUs (AMD EPYC)."]}